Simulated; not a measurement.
{"material": "amorphous Hf₅₂Al₃₅Ti₁₃ oxide", "nominal_atomic_percent": {"Al": 12.39, "Hf": 18.41, "O": 64.6, "Ti": 4.6}, "how_its_cells_were_made": "The learned potential PET-MAD-S 1.6 cooled 6 melts of about 98 atoms (starting temperature 3900 to 4400 K) at 86 to 96 K/ps, with its pressure corrected to DFT's, to 45% of their starting temperature, and then to 300 K in a few ps. VASP, in r²SCAN+rVV10 without spin, then relaxed each glass's atoms and volume at 0 K. Springs kept the hot anions from pairing. So fast a quench leaves more disorder than a real glass has, and the composition may really crystallise or unmix.", "cell": "Number 6 of 6. One cell's values scatter about the glass's.", "atoms_in_the_cell": {"Al": 12, "Hf": 18, "O": 62, "Ti": 4}, "structure": {"method": "A learned potential's quench, last relaxed in r²SCAN+rVV10 by our DFT code.", "cubic_cell_side_angstrom": 10.299, "positions_angstrom": {"Al": [[5.86, 1.53, 1.95], [4.57, 2.77, 7.51], [9.72, 3.74, 4.41], [6.33, 3.02, 4.38], [7.26, 7.91, 1.56], [0.74, 8.24, 0.98], [1.71, 5.69, 1.07], [6.38, 0.57, 9.41], [2.09, 4.26, 7.74], [6.37, 8.32, 6.32], [9.48, 8.15, 3.52], [9.29, 5.6, 1.8]], "Hf": [[2.08, 2.54, 10.29], [8.95, 0.42, 0.69], [4.24, 7.53, 3.35], [8.6, 8.33, 8.81], [9.37, 4.66, 9.05], [0.04, 1.72, 7.92], [1.06, 0.86, 2.95], [3.81, 3.87, 2.56], [8.47, 0.75, 4.57], [5.04, 7.47, 9.66], [5.16, 0.44, 5.12], [2.44, 2.56, 5.2], [3.64, 10.23, 8.06], [6.89, 5.9, 3.74], [9.55, 6.6, 6.28], [0.98, 9.56, 5.98], [4.77, 5.7, 6.52], [1.9, 7.34, 8.21]], "O": [[7.94, 7.86, 6.98], [3.73, 1.38, 6.45], [8.46, 7.06, 4.48], [2.27, 6.48, 2.62], [2.03, 0.52, 4.7], [6.68, 3.94, 2.86], [3.54, 3.96, 6.37], [5.77, 4.17, 7.74], [1.52, 0.39, 7.69], [0.14, 1.46, 10.08], [0.26, 5.09, 5.21], [3.19, 3.11, 8.68], [3.21, 5.84, 8.02], [5.42, 5.67, 0.15], [6.14, 2.22, 6.06], [2.34, 4.21, 3.93], [7.61, 6.14, 1.68], [4.21, 9.3, 4.2], [10.15, 7.19, 2.15], [6.33, 4.63, 5.3], [5.72, 7.06, 5.19], [3.24, 6.47, 5.15], [4.43, 2.51, 4.03], [3.22, 8.49, 9.22], [7.08, 9.76, 5.2], [4.11, 7.98, 1.3], [6.18, 7.73, 2.88], [1.52, 7.03, 10.28], [9.39, 1.19, 2.49], [5.27, 1.49, 8.5], [0.72, 5.66, 7.66], [8.03, 0.04, 8.99], [2.6, 8.65, 6.79], [7.01, 1.08, 0.72], [10.02, 9.71, 4.16], [6.61, 1.36, 3.57], [5.13, 9.65, 9.71], [8.42, 5.11, 7.09], [0.79, 3.54, 8.99], [8.99, 4.76, 3.24], [1.7, 9.52, 1.74], [4.57, 0.37, 1.91], [9.92, 9.07, 10.23], [8.3, 2.85, 5.06], [9.6, 0.62, 6.33], [2.28, 2.11, 2.01], [2.79, 4.36, 0.86], [5.52, 7.17, 7.73], [7.91, 4.04, 0.04], [5.15, 2.99, 1.19], [0.67, 7.6, 4.93], [4.82, 5.52, 3.06], [0.06, 8.18, 7.48], [2.92, 0.74, 9.91], [6.97, 8.07, 10.15], [0.16, 4.86, 0.79], [8.56, 2.82, 8.04], [0.53, 2.42, 4.2], [9.04, 6.54, 9.45], [8.43, 9.06, 2.18], [1.18, 2.95, 6.71], [5.23, 9.6, 6.83]], "Ti": [[3.59, 9.74, 0.82], [7.3, 3.57, 6.88], [1.73, 5.99, 4.34], [6.46, 4.46, 0.96]]}}, "density": {"method": "The volume that VASP's r²SCAN+rVV10 gave after the learned potential's quench.", "known_error": "It was 4% from the measured density (root mean square) in 45 oxide glasses and dense films.", "g_per_cm3": 7.18}, "thermal_conductivity": {"method": "Calculated by the harmonic theory of Allen and Feldman, in r²SCAN+rVV10 without spin, by our plane-wave PAW DFT code. That relaxed the cell's atoms again at its volume, to 0.003 eV/Å, and found its force constants by perturbation theory, at 500 eV and Γ. They were interpolated to 4×4×4 wavevectors, with the long-ranged forces of the Born charges. A mode's diffusivity sums its couplings to the others by the heat flux, and we gave that sum's delta function a Gaussian's standard deviation of 1.3 meV, which is four spacings of the lower half of the modes. The modes have Bose–Einstein statistics, and the structure is frozen at every temperature. Anharmonicity, the long free paths of sound waves, any electrons' heat and a film's interfaces are left out.", "known_error": "It usually reads low, and it failed its check on films. For about 55 bulk oxide glasses at room temperature, it gave a median 0.8 of the measured value, and 0.65 to 1.1 for eight in ten. About a quarter of those were measured as diffusivities, which we multiplied by our own heat capacities. For 19 oxide and nitride films the median was 0.8 too, but that range was 0.5 to 1.6, and it predicted the changes between one laboratory's films no better than assuming none. In–Zn and In–Ga–Zn oxides read 0.45 to 0.75, and no oxide of Hf or Zr could be checked. Other temperatures are nearly unchecked, and the cold values can be much lower still, as Si₃N₄'s was at 100 K.", "at_300_k_w_per_m_k": 0.926, "along_x_y_and_z_at_300_k_w_per_m_k": [0.927, 0.935, 0.917], "by_temperature_w_per_m_k": {"100 K": 0.401, "150 K": 0.588, "200 K": 0.735, "250 K": 0.846, "300 K": 0.926, "400 K": 1.03, "500 K": 1.09, "600 K": 1.12}}, "dielectric_response": {"method": "Perturbation theory in r²SCAN+rVV10 by our DFT code, on a shifted 2×2×2 mesh, with the ions' part from the harmonic modes at Γ. One soft mode can dominate that part in a cell.", "known_error": "These weren't themselves checked against measurements. In 356 oxide cells both constants were a median 2% above those of a method in VASP, whose static constant erred by about 25% against measured oxides. That one was 1.6 to 1.8 times too high for five of nine films with much La or Zr, and only 0.4 to 0.6 of the four highest measured constants, those of Nb₂O₅, SrTa₂O₆, LaLuO₃ and a bismuth borate.", "electronic_dielectric_constant": 4.11, "static_dielectric_constant": 18.3, "mean_born_charges_e": {"Al": 2.99, "Hf": 5.0, "O": -2.33, "Ti": 4.61}}, "run_times": ["r²SCAN+rVV10 relaxation, perturbation theory with a field and Allen–Feldman sums in our DFT code (96 atoms): 704 s on 16 vCPUs (AMD EPYC)."]}